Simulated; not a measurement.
{"formula": "Ti4AuInN2", "space_group": "P-6m2", "property": "relaxed structure and formation energy", "method": {"name": "r²SCAN", "program": "dft", "known_error": "On compounds other than oxides and halides in our tests, it missed measured formation enthalpies by 0.06 eV per atom and volumes by 1.6% on average. Its competing phases and elements may have used any of our builds. Put on one zero, their energies agreed within 0.13 meV per atom in nine of ten, but about one magnetic run in fifty ended in another state."}, "notes": ["A learned potential took the relaxation's first steps, and DFT finished it. No distortion of lower symmetry was looked for, except any that an order of spins or orbitals brings, so the crystal may be unstable against one.", "The values with spin–orbit coupling rest on a further run, with no atom moved. All the others leave it out.", "The hull is built from a list of measured and predicted phases of these elements, in the same method. Most of those were relaxed by a learned potential and then loosely by DFT, which in a few left the potential's cell as it was.", "In our tests the cohesive energies of 22 transition metals missed by 0.4 eV per atom on average, and a compound carries its elements' errors in proportion.", "The states at the Fermi level are averaged over about 0.1 eV.", "A label such as Ti1 counts that element's sites, in the structure's order.", "Our list of phases has no other structure of this formula, so none was compared."], "values": {"formation_energy_eV_per_atom": -1.217, "energy_above_hull_meV_per_atom": 18, "cohesive_energy_eV_per_atom": 5.48, "band_gap_eV": 0.0, "states_at_fermi_level_per_eV_per_atom": 0.55, "unenhanced_sommerfeld_coefficient_mJ_per_K2_per_mol_of_atoms": 1.29, "density_g_per_cm3": 7.97, "volume_Å3_per_atom": 13.84, "magnetic_order": "none", "formation_energy_with_spin_orbit_eV_per_atom": -1.226, "band_gap_with_spin_orbit_eV": 0.0, "states_at_fermi_level_with_spin_orbit_per_eV_per_atom": 0.53, "dimensions_of_bonding": 3, "is_polar": false, "nearest_neighbours_Å": {"Ti–N": 2.08, "Ti–Au": 2.84, "Ti–In": 2.97}, "neighbours": {"Ti1": "3 N at 2.08 Å, 9 Ti (3 at 2.84 and 6 at 3.06 Å) and 3 In at 2.97 Å", "Ti2": "3 N at 2.09 Å, 9 Ti (3 at 2.84 and 6 at 3.06 Å) and 3 Au at 2.84 Å", "Au": "6 Ti at 2.84 Å and 6 Au at 3.06 Å [anticuboctahedron]", "In": "6 Ti at 2.97 Å and 6 In at 3.06 Å [anticuboctahedron]", "N": "6 Ti (3 at 2.08 and 3 at 2.09 Å) [NTi₆ octahedron, angles 86 to 94°]"}, "lowest_mixture_of_other_formulas": [{"formula": "Ti3AuN", "space_group": "Pm-3m", "share_of_atoms": 0.441, "formation_energy_eV_per_atom": -1.138, "structure_is_from": "Alexandria"}, {"formula": "Ti6N5", "space_group": "C2/m", "share_of_atoms": 0.243, "formation_energy_eV_per_atom": -1.854, "structure_is_from": "Alexandria"}, {"formula": "Ti2InN", "space_group": "P6_3/mmc", "share_of_atoms": 0.206, "formation_energy_eV_per_atom": -1.21, "structure_is_from": "the Materials Project"}, {"formula": "AuIn2", "space_group": "Fm-3m", "share_of_atoms": 0.11, "formation_energy_eV_per_atom": -0.312, "structure_is_from": "the Materials Project"}], "energy_above_that_mixture_meV_per_atom": 18}, "structure": {"cell": {"a": 3.057, "c": 13.673}, "sites": [["Ti", "2g", 0, 0, 0.3251], ["Ti", "2h", "1/3", "2/3", 0.1627], ["Au", "1a", 0, 0, 0], ["In", "1d", "1/3", "2/3", 0.5], ["N", "2i", "2/3", "1/3", 0.244]], "relaxed_in": "r²SCAN", "before_relaxation": {"source": "a calculated one from the Open Quantum Materials Database", "space_group": "P-6m2", "cell": {"a": 3.063, "c": 13.739}, "sites": [["Ti", "2g", 0, 0, 0.326], ["Ti", "2h", "1/3", "2/3", 0.1634], ["Au", "1a", 0, 0, 0], ["In", "1d", "1/3", "2/3", 0.5], ["N", "2i", "2/3", "1/3", 0.2449]]}}, "notes_on_the_results": {"notes": ["Through its 3 N, each Ti shares edges with 3 Ti, and corners with 9 Ti (Ti–N–Ti 94 to 180°). That count leaves out Au and In.", "The formation energy is relative to ω-Ti (lower in r²SCAN than its usual form), fcc Au, tetragonal In and N₂ molecules.", "No lower state came from starting with parallel spins."]}, "run_times": {"relaxation_and_ground_state": ["The learned potential PET-MAD, first guess at the structure, which DFT may not use (8 atoms): 12 s on 4 vCPUs (AMD EPYC).", "r²SCAN single point, 5 runs (8 atoms): from 9 s (432 k-points, light settings) to 16 s (1,024 k-points) on 4 vCPUs (AMD EPYC), summing to 65 s.", "r²SCAN relaxation (8 atoms, 432 k-points, 5 steps): 18 s on 4 vCPUs (AMD EPYC).", "r²SCAN single point with band energies (8 atoms, 507 k-points, bands at 164 k-points): 21 s on 4 vCPUs (AMD EPYC).", "r²SCAN single point with density of states (8 atoms, 300 k-points, 2,400-point k-mesh for the density of states): 21 s on 4 vCPUs (AMD EPYC).", "r²SCAN+SOC single point with density of states (8 atoms, 300 k-points, 2,400-point k-mesh for the density of states): 24 s on 16 vCPUs (AMD EPYC).", "Together these used 16 vCPU-minutes."]}}